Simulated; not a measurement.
{"formula": "Pr5CuBi3", "space_group": "P6_3/mcm", "property": "magnetic moments under pressure", "method": {"name": "r²SCAN+rVV10, from cells of slightly less and more volume with the shape and atoms relaxed, at 0 K", "program": "our DFT code", "known_error": "In our tests of r²SCAN on three strongly magnetic metals, the net moment's fall with pressure was within 12% of the measured one in two of them, but three times too small in YFe₂, and in 29 crystals whose d ln m/d ln V was 1 or more, another meta-GGA found no magnetic order in half, and typically differed by a factor of two in the rest; none of those tests used our PAW files with 4f in the core."}, "notes": ["The values leave out spin–orbit coupling.", "The remaining notes are on the crystal's structure and ground state.", "Pr is calculated as trivalent, with its 4f electrons held in the core, so their moment and levels are left out. Its PAW file is pslibrary's, regenerated with an added f projector that was set by agreement with VASP.", "The ground state's values with spin–orbit coupling are our DFT code's without it, plus the changes that VASP finds in r²SCAN, since our DFT code can't add it with our PAW files that hold 4f electrons in the core."], "caution": "Some of these results are doubtful; see the notes after them.", "values": {"log_moment_slope_with_log_volume": null, "hydrostatic_bulk_modulus_GPa": null}, "structure": {"cell": {"a": 9.659, "c": 6.585}, "sites": [["Pr", "4d", "1/3", "2/3", 0], ["Pr", "6g", 0.2559, 0, 0.25], ["Cu", "2b", 0, 0, 0], ["Bi", "6g", 0.6165, 0, 0.25]], "relaxed_in": "r²SCAN+rVV10", "starting_structure": "a calculated one from the Materials Project"}, "ground_state": {"method": "r²SCAN+rVV10", "program": "our DFT code", "energy_above_hull_meV_per_atom": 18, "magnetic_order_without_4f_moments": "ferrimagnetic"}, "notes_on_the_results": {"notes": ["Under pressure the structure rearranges, with atoms moving by up to 0.32 Å, so the numbers that follow may be far off, and don't count as results. With 2% less and more volume (steps of 0.02 in ln V), and the shape and atoms relaxed, in the same magnetic order, the pressure changes by +1.25 and −1.22 GPa, which is a bulk modulus of 61.6 GPa. Each 1% of volume changes a by 0.29% and c by 0.41%. The integral of the spin density's size, which is 0.16 μB per atom, changes by −61.59% when squeezed and by −55.92% when stretched. Those make no single slope, as where the spin state changes. The squeezed side alone gives a d ln m/d ln V of 30.79 and the stretched side −27.96, and neither counts as a result.", "Its elastic constants didn't settle whether the structure is mechanically stable, and these results are for it with its symmetry kept.", "The remaining notes are on the crystal's structure and ground state.", "DFT often gives a metal weak moments, outside its 4f shells, that the real one lacks, so this one's may not be real. In the real crystal, ordered 4f spins can induce such weak moments, and set their order."]}, "run_times": {"this_property": ["Our DFT code, r²SCAN+rVV10 relaxation in a fixed cell, 7 runs (36 atoms, 100 k-points, spin-polarised): from 5.2 min (3 steps) to 23 min (6 steps) on 16 vCPUs, summing to 1.8 h."]}}